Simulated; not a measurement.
{"formula": "Ni2Si", "space_group": "Pnma", "property": "dilute substitutional solute", "of": {"solute": "Ga"}, "method": {"name": "r²SCAN supercell, relaxed in a fixed cell and corrected for its strain", "program": "dft", "known_error": "In pure non-magnetic metals, plain r²SCAN missed 22 measured heats of solution by 0.13 eV on average and up to 0.5, 32 changes of volume by 0.6 Å³ and up to 3.8, with transition metals' the worst, and 18 bindings with a vacancy by 0.07 eV and up to 0.2, and all three heats at saturation were 0.3 to 0.7 eV too high; no compound was checked."}, "notes": ["One atom of Ga took the place of one of Si or Ni in a supercell of 72 atoms that repeats every 9.3 Å, and the atoms were relaxed in the fixed cell. Each of three unlike sites was calculated.", "No site between the atoms was calculated. Each relaxation kept its starting symmetry, so a lower form with less would have been missed. Zero-point motion and the entropy of vibrations are left out.", "An element's sites are numbered in the order in which the structure lists them."], "values": {"replaces": "Si", "heat_of_solution_from_its_element_eV": -0.8, "chemical_potential_of_the_replaced_atom_for_that_heat_from_its_element_eV": -1.27, "heat_of_solution_at_saturation_eV": -0.05, "change_of_volume_Å3_per_solute_atom": 2.1}, "structure": {"cell": {"a": 4.935, "b": 3.698, "c": 7.006}, "sites": [["Ni", "4c", 0.042, 0.25, 0.2058], ["Ni", "4c", 0.1707, 0.25, 0.56], ["Si", "4c", 0.2102, 0.25, 0.8857]], "relaxed_in": "r²SCAN", "starting_structure": "a measured one from the Crystallography Open Database"}, "ground_state": {"method": "r²SCAN", "program": "dft", "energy_above_hull_meV_per_atom": 0, "magnetic_order": "none"}, "notes_on_the_results": {"notes": ["Its heat of solution on Si is −0.80 eV, counted from α-Ga (space group Cmce), so dissolving it gives off heat. That is for the growth of the host that favours the solute most, with a chemical potential, counted from the element at 0 K, of −1.27 eV for Si, in equilibrium with solid Ni₃Si from the Materials Project. It would be 0.98 eV on Ni1 and 1.21 eV on Ni2, in the growth that favours each. At saturation the heat on Si is −0.05 eV, with chemical potentials, counted from the elements at 0 K, of −0.53 eV for Ga and −1.04 eV for Si, in equilibrium with solid Ni₆GaSi₂ from the Materials Project. With little or no cost even then, it may dissolve far beyond the dilute limit, or form a compound that isn't listed.", "Relaxing moves the nearest atoms: 10 Ni by 0.05 Å outwards on average. By the cell's stress and the host's bulk modulus, each atom of Ga would swell the crystal by 2.1 Å³, or 19% of a mean atom's volume. No moment was put on the solute."]}, "run_times": {"this_property": ["Choice of a supercell: 2 s on 16 vCPUs (Intel Xeon).", "r²SCAN single point, 9 runs: from 42 s (12 atoms, 1,152 k-points) to 5.9 min (72 atoms, 192 k-points) on 16 vCPUs, summing to 27 min.", "r²SCAN relaxation in a fixed cell, 6 runs (72 atoms, 24 k-points): from 88 s to 1.7 min (both of those: 5 steps) on 16 vCPUs (AMD EPYC), summing to 9.4 min.", "Together these used 9.7 vCPU-hours.", "Its runs, timed or not, include those on the perfect crystal, but not any shared ones behind its elements' energies and its competing phases."]}}